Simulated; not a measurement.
{"about": "The threshold displacement energy is the least kinetic energy that one atom of a crystal has to be given for a defect to be left behind. It decides which ions and electrons damage the crystal in plasma etching, ion implantation and electron microscopy, and it depends strongly on the direction of the kick.", "case": "Si, bonded to 4 C, in SiC (4H structure), kicked in one direction (random direction 3, along [1 −0.61 −0.39 0.7], 33° from pointing at a bonded neighbour)", "series": ["Displacing Si, bonded to 4 C, in SiC (4H structure), as the kick's direction (indexed in hexagonal axes) changes", "Displacing an atom A, bonded to 4 X, in crystals AX of the 4H structure, with the kick's direction fixed (random direction 3, along [1 −0.61 −0.39 0.7], 33° from pointing at a bonded neighbour), as the crystal changes"], "method": "Born–Oppenheimer molecular dynamics in r²SCAN, in VASP (plane waves to 400 eV, the PAW files Si_GW, C_GW_new, the Γ point alone, no spin, and Gaussian smearing of 0.1 eV), in a cell of 192 atoms at the lattice constants of r²SCAN. One atom of the relaxed crystal is given the kick, and our own velocity Verlet integrator moves the atoms on VASP's forces. Friction on the half of the atoms that lie farthest from the kick stands in for the rest of the crystal. A trajectory ends once every atom is back on a site of its own element, though not necessarily its first one, or once the damage has stopped changing. What is left is then relaxed, and counts as damage if an atom is still out of place and the cell lies over 0.5 eV above the perfect one. The kick is raised in strides of 20%, or more while no atom gets far, and the first stride that leaves damage is halved. Where an atom first went over 1.8 bonds and came back, at under two thirds of the threshold, the kicks 9.5% on either side are tried too. In this direction the damage was watched three times as long as in others, since that of one kick had healed, or seemed to change, after the usual time. Of this element's two sites, the struck one is that with an atom of the other element 3.15 Å away along c.", "limits": "The nuclei are classical and start at rest, with no thermal or zero-point motion, which would blur the threshold. The electrons stay in their lowest state without spin, so excited states and doping play no part. The cell as a whole is neutral, though a vacancy and an interstitial in it can take opposite charges. Damage counts as lasting if it's still there at the end, however small the barrier to its healing, so much of it may not survive at room temperature. A stronger kick doesn't always leave more damage, and a narrow window of damage can be missed between the kicks that were tried, or below them.", "tests_of_the_method": "The cell's size, the friction and the rules for ending a trajectory were tested without DFT, on 180 thresholds in eight classical models of Si, diamond, SiC, GaN, CdTe, quartz and MgO, against longer runs in cells of about 4,000 atoms with no friction, and with the damage relaxed in both. Of the thresholds for any damage, 60% were the same and 86% within 20%, but 8% differed by over a factor of 1.5, and those for a vacancy and an interstitial did about as well. In the same models a search in steps of 9.5% found a lower window of damage in a tenth of the cases, a median 30% lower. The PAW files' errors at short range are from two free atoms' energy in r²SCAN, in VASP at 400 eV, less that with all electrons, in PySCF. Of 24 relaxed vacancy–interstitial pairs that were drawn at random (in Al2O3, AlN, GaAs, Ge, MgO, Si3N4, SiC, SiGe, SiO2), and run for 0.5 ps at about 250 K, 24 lasted. ", "lab_check": "In tetrahedral semiconductors this method passed its check against measurements. It sets r²SCAN's least threshold for a vacancy and an interstitial, over 10 to 16 directions, against one study's least threshold for each atom, as measured by irradiation with electrons: Si in Si, 10.4 against 12.9 eV (−19%, Loferski and Rappaport, Phys. Rev. 111, 432 (1958)); Ge in Ge, 9.52 against 14.5 eV (−34%, Loferski and Rappaport, Phys. Rev. 111, 432 (1958)); C in diamond, 31.1 against 35 eV (−11%, Phys. Rev. B 14, 3690 (1976)); C in SiC (3C), 18 against 21 eV (−14%, Limoge, C. R. Physique 9, 370 (2008)); As in GaAs, 10.4 against 10 eV (+4%, Barry et al., IEEE Trans. Nucl. Sci. 37, 1726 (1990)); P in InP, 10.4 against 8 eV (+30%, Massarani and Bourgoin, Phys. Rev. B 34, 2470 (1986)); Ga in GaN, 23.7 against 19 eV (+25%, IEEE Trans. Nucl. Sci. (2002)). The median error is 19%, against a pass mark of 25%. Of the 13 pairs whose measured values differ by a factor of 1.5 or more, 11 are in the right order, against a mark of 80%, and the error in their log ratios is 32% of those ratios' size, against a mark of 50%. Our rule for an empty site was changed after InP's first results had been seen. That is 7 of the 14 atoms that were planned, and the rest were left out for their cost and their little use in chips. Indium in InP wasn't among them, as its two measurements disagree (3 to 4 eV, and 6.7), but our 10.4 eV is at least 55% over both, and with 6.7 the pairs' order would just miss its mark. Our damage may be among any element and has to last only a picosecond or less, whereas a measurement is put down to one element, and sees only defects that last far longer.", "crystal_in_r²SCAN": {"name": "SiC (4H structure)", "axes_in_which_directions_are_indexed_Å": {"a": [3.077, 0.0, 0.0], "b": [-1.539, 2.665, 0.0], "c": [0.0, 0.0, 10.075]}, "volume_per_atom_Å³": 10.33, "masses_Da": {"Si": 28.08, "C": 12.01}, "shortest_distance_between_the_supercell's_images_Å": 13.7, "the_struck_atom's_bonds_Å": {"C": [1.88, 1.88, 1.88, 1.89]}, "the_struck_atom's_Bader_charge": 2.74, "mean_Bader_charges": {"Si": 2.74, "C": -2.74}}, "direction": {"name": "random direction 3, along [1 −0.61 −0.39 0.7], 33° from pointing at a bonded neighbour", "unit_vector": [0.545, -0.072, 0.836], "atoms_near_its_line": [{"element": "C", "ahead_Å": 0.25, "aside_Å": 1.87}, {"element": "C", "ahead_Å": 1.58, "aside_Å": 1.04}, {"element": "Si", "ahead_Å": 3.01, "aside_Å": 0.68}, {"element": "C", "ahead_Å": 3.25, "aside_Å": 1.56}, {"element": "C", "ahead_Å": 4.59, "aside_Å": 1.25}]}, "threshold_displacement_energy_in_r²SCAN": {"for_any_lasting_damage": {"eV": 93.0, "between_eV": [88.7, 97.2]}, "for_a_vacancy_and_an_interstitial": {"eV": 102.0, "between_eV": [97.2, 106.0]}, "about": "Each is the middle of the two kicks that it lies between. The second needs an empty site: one that is left over when as many sites as possible are each given an atom of their own, within 0.8 of their shortest bond, or 0.65 for an atom of another element that has a nearer site. The second is usually sought up to three times the first, or 153 eV. The first also counts switched bonds and swapped atoms, if they cost over 0.5 eV. Either counts damage among any of the crystal's elements, and not only the struck one."}, "kicks_tried_in_r²SCAN": [{"kick_eV": 11.9, "outcome": "no damage: the crystal healed", "farthest_move_of_the_struck_atom_Å": 1.23, "most_kinetic_energy_of_another_atom_eV": 2.4, "fs": 89, "steps": 40, "drift_in_energy_as_percent_of_the_kick": 0.1}, {"kick_eV": 14.3, "outcome": "no damage: the crystal healed", "farthest_move_of_the_struck_atom_Å": 1.4, "most_kinetic_energy_of_another_atom_eV": 2.9, "fs": 109, "steps": 49, "drift_in_energy_as_percent_of_the_kick": 0.1}, {"kick_eV": 17.2, "outcome": "no damage: the crystal healed", "farthest_move_of_the_struck_atom_Å": 1.59, "most_kinetic_energy_of_another_atom_eV": 3.5, "fs": 116, "steps": 55, "drift_in_energy_as_percent_of_the_kick": 0.3}, {"kick_eV": 20.6, "outcome": "no damage: the crystal healed", "farthest_move_of_the_struck_atom_Å": 1.78, "most_kinetic_energy_of_another_atom_eV": 4.1, "fs": 142, "steps": 76, "drift_in_energy_as_percent_of_the_kick": -0.2}, {"kick_eV": 24.8, "outcome": "no damage: the crystal healed", "farthest_move_of_the_struck_atom_Å": 1.94, "most_kinetic_energy_of_another_atom_eV": 4.9, "fs": 151, "steps": 86, "drift_in_energy_as_percent_of_the_kick": -0.2}, {"kick_eV": 29.7, "outcome": "no damage: the crystal healed", "farthest_move_of_the_struck_atom_Å": 2.09, "most_kinetic_energy_of_another_atom_eV": 5.6, "fs": 131, "steps": 79, "drift_in_energy_as_percent_of_the_kick": 0.1}, {"kick_eV": 35.7, "outcome": "no damage: the crystal healed", "farthest_move_of_the_struck_atom_Å": 2.25, "most_kinetic_energy_of_another_atom_eV": 6.5, "fs": 148, "steps": 90, "drift_in_energy_as_percent_of_the_kick": 0.1}, {"kick_eV": 42.8, "outcome": "no damage: the crystal healed", "farthest_move_of_the_struck_atom_Å": 2.44, "most_kinetic_energy_of_another_atom_eV": 8.3, "fs": 209, "steps": 128, "drift_in_energy_as_percent_of_the_kick": 0.2}, {"kick_eV": 51.4, "outcome": "no damage: the crystal healed", "farthest_move_of_the_struck_atom_Å": 2.63, "most_kinetic_energy_of_another_atom_eV": 11.1, "fs": 136, "steps": 101, "drift_in_energy_as_percent_of_the_kick": -0.1}, {"kick_eV": 61.6, "outcome": "no damage: the crystal healed", "farthest_move_of_the_struck_atom_Å": 2.82, "most_kinetic_energy_of_another_atom_eV": 14.6, "fs": 150, "steps": 106, "drift_in_energy_as_percent_of_the_kick": -0.1}, {"kick_eV": 74.0, "outcome": "no damage: the crystal healed, after 2 C atoms had changed places", "farthest_move_of_the_struck_atom_Å": 3.0, "most_kinetic_energy_of_another_atom_eV": 18.9, "fs": 467, "steps": 263, "drift_in_energy_as_percent_of_the_kick": -0.2}, {"kick_eV": 88.7, "outcome": "no damage: the crystal healed, after 2 C atoms had changed places", "farthest_move_of_the_struck_atom_Å": 3.21, "most_kinetic_energy_of_another_atom_eV": 24.0, "fs": 516, "steps": 277, "drift_in_energy_as_percent_of_the_kick": -0.4}, {"kick_eV": 97.2, "outcome": "damage with no empty site (atoms between sites or sharing one: 1 C and 1 Si)", "farthest_move_of_the_struck_atom_Å": 3.4, "most_kinetic_energy_of_another_atom_eV": 26.9, "stored_energy_eV": 7.93, "fs": 971, "steps": 427, "drift_in_energy_as_percent_of_the_kick": -1.4}, {"kick_eV": 106.0, "outcome": "damage (empty sites: 1 C; atoms between sites or sharing one: 3 C and 1 Si)", "farthest_move_of_the_struck_atom_Å": 3.63, "most_kinetic_energy_of_another_atom_eV": 29.7, "stored_energy_eV": 16.38, "fs": 1316, "steps": 542, "drift_in_energy_as_percent_of_the_kick": -1.0}], "course_of_the_weakest_damaging_kick_in_r²SCAN": {"kick_eV": 97.2, "columns": ["fs", "the struck atom's distance from its site, Å", "its kinetic energy, eV", "the cell's potential energy, eV"], "rows": [[3.49, 0.88, 84.07, 12.14], [4.85, 1.2, 74.91, 17.42], [7.29, 1.72, 61.35, 23.28], [11.18, 2.37, 32.77, 36.32], [16.34, 2.86, 11.85, 32.69], [24.86, 3.25, 1.69, 50.62], [36.41, 3.36, 0.09, 59.5], [54.66, 3.34, 0.02, 73.1], [83.15, 3.23, 0.26, 67.42], [122.28, 3.39, 0.58, 55.55], [183.95, 2.23, 1.95, 52.42], [275.15, 1.06, 0.03, 42.12], [413.92, 1.37, 0.26, 29.84], [619.3, 1.19, 0.04, 20.48], [931.14, 1.2, 0.03, 13.49]], "highest_potential_energy": {"eV": 76.12, "as_percent_of_the_kick": 78, "fs": 62.5, "the_struck_atom's_distance_from_its_site_Å": 3.3}, "most_kinetic_energy_of_another_atom": {"element": "Si", "eV": 26.92, "fs": 14.0}, "closest_approaches_Å": {"C–C": 1.14, "C–Si": 1.23, "Si–Si": 1.33}, "error_of_the_PAW_files_for_two_free_atoms_that_close_as_percent_of_the_kick": {"C–C": 0.0, "C–Si": 0.0, "Si–Si": 0.4}}, "what_it_leaves_in_r²SCAN": {"kick_eV": 97.2, "the_struck_atom_ends": "between sites, 1.2 Å from its start", "empty_sites": [], "atoms_out_of_place": 2, "those_atoms": [{"atom": "another C (number 100)", "moved_Å": 1.96, "nearest_site": "Si", "from_that_site_Å": 0.88, "neighbours_Å": [["C", 1.59], ["C", 1.59], ["Si", 1.74]]}, {"atom": "the struck Si (number 0)", "moved_Å": 1.19, "nearest_site": "C", "from_that_site_Å": 1.11, "neighbours_Å": [["C", 1.74], ["C", 1.94], ["Si", 2.28], ["Si", 2.28]]}], "atoms_that_took_a_like_atom's_site": 0, "stored_energy_eV": 7.93, "stored_as_percent_of_the_kick": 8}, "what_the_weakest_kick_that_empties_a_site_leaves_in_r²SCAN": {"kick_eV": 106.0, "the_struck_atom_ends": "on its own site, 0.0 Å from its start", "empty_sites": [{"element": "C", "from_the_struck_atom's_site_Å": 4.76}], "atoms_out_of_place": 4, "those_atoms": [{"atom": "another C (number 124)", "moved_Å": 4.78, "nearest_site": "C", "from_that_site_Å": 0.63, "from_the_nearest_empty_site_or_its_periodic_image_Å": 6.75, "shares_that_site_with_number": 71, "neighbours_Å": [["C", 1.35], ["Si", 1.79], ["Si", 1.81]]}, {"atom": "another C (number 94)", "moved_Å": 1.74, "nearest_site": "Si", "from_that_site_Å": 1.04, "from_the_nearest_empty_site_or_its_periodic_image_Å": 1.74, "shares_that_site_with_number": 90, "neighbours_Å": [["C", 1.51], ["Si", 1.77], ["Si", 1.98], ["Si", 2.33]]}, {"atom": "another Si (number 90)", "moved_Å": 0.9, "nearest_site": "Si", "from_that_site_Å": 0.9, "from_the_nearest_empty_site_or_its_periodic_image_Å": 2.45, "shares_that_site_with_number": 94, "neighbours_Å": [["C", 1.77], ["C", 1.95], ["Si", 2.33], ["Si", 2.36], ["Si", 2.77]]}, {"atom": "another C (number 71)", "moved_Å": 0.72, "nearest_site": "C", "from_that_site_Å": 0.72, "from_the_nearest_empty_site_or_its_periodic_image_Å": 5.47, "shares_that_site_with_number": 124, "neighbours_Å": [["C", 1.35], ["Si", 1.78], ["Si", 1.8]]}], "atoms_that_took_a_like_atom's_site": 0, "stored_energy_eV": 16.38, "stored_as_percent_of_the_kick": 15}, "energies_by_method": {"about": "Single points in VASP, without spin, on the r²SCAN structures from the kick of 97.2 eV, each less the perfect cell's energy in the same method. They show how far the methods agree on the energies behind the threshold, and aren't thresholds themselves.", "potential_energy_of_its_highest_frame": {"r²SCAN": {"eV": 76.12}, "PBEsol": {"eV": 70.33, "percent_over_r²SCAN": -7.6}, "RPBE": {"eV": 72.12, "percent_over_r²SCAN": -5.2}, "HSE06": {"eV": 77.1, "percent_over_r²SCAN": 1.3}, "with_other_settings": {"r²SCAN on four k-points": {"eV": 75.94, "percent_over_r²SCAN": -0.2}}, "the_methods_agree_on_its_sign": true}, "energy_stored_in_the_relaxed_damage": {"r²SCAN": {"eV": 7.94}, "PBEsol": {"eV": 7.06, "percent_over_r²SCAN": -11.1}, "RPBE": {"eV": 7.27, "percent_over_r²SCAN": -8.3}, "HSE06": {"eV": 7.78, "percent_over_r²SCAN": -2.0}, "with_other_settings": {"r²SCAN on four k-points": {"eV": 7.84, "percent_over_r²SCAN": -1.2}}, "the_methods_agree_on_its_sign": true}, "spin": "In r²SCAN, a start from parallel moments on the atoms around the damage finds no lower state with spin."}, "projectiles_from_r²SCAN's_threshold_for_any_damage": {"about": "The least energy with which each could hand a free atom of this element 93.0 eV, in one head-on collision. These aren't a real ion's thresholds: it loses energy on its way in and pushes on several atoms at once, but in a compound can hand on more by way of another element's atom.", "ions_eV": {"H": 695.0, "He": 213.0, "B": 116.0, "F": 96.6, "Ar": 95.9, "As": 117.0, "Xe": 160.0}, "electron_keV": 705.0}, "doubts": ["Some of these results are doubtful; see the notes after them."], "structures": {"about": "Lengths are in Å, positions are Cartesian, and atoms are counted from 0.", "primitive_cell": {"symbols": ["Si", "Si", "Si", "Si", "C", "C", "C", "C"], "cell": [[3.0771, 0.0, 0.0], [-1.5386, 2.6649, 0.0], [0.0, 0.0, 10.075]], "positions": [[1.5386, 2.6649, 10.0748], [0.0, 0.0, 5.0373], [0.0, 1.7766, 2.519], [1.5386, 0.8883, 7.5565], [0.0, 0.0, 1.8881], [0.0, 0.0, 6.9256], [0.0, 1.7766, 4.4136], [1.5386, 0.8883, 9.4511]]}, "struck_atom_of_the_primitive_cell": 0, "supercell_in_primitive_vectors": [[-3, 0, 1], [3, 0, 1], [5, 4, 0]], "struck_atom_of_the_supercell": {"number": 0, "starts_at": [-4.616, 2.665, 20.15]}, "supercell_after_the_kick_of_97.2_eV": {"symbols": ["Si", "Si", "Si", "Si", "C", "C", "C", "C", "Si", "Si", "Si", "Si", "C", "C", "C", "C", "Si", "Si", "Si", "Si", "C", "C", "C", "C", "Si", "Si", "Si", "Si", "C", "C", "C", "C", "Si", "Si", "Si", "Si", "C", "C", "C", "C", "Si", "Si", "Si", "Si", "C", "C", "C", "C", "Si", "Si", "Si", "Si", "C", "C", "C", "C", "Si", "Si", "Si", "Si", "C", "C", "C", "C", "Si", "Si", "Si", "Si", "C", "C", "C", "C", "Si", "Si", "Si", "Si", "C", "C", "C", "C", "Si", "Si", "Si", "Si", "C", "C", "C", "C", "Si", "Si", "Si", "Si", "C", "C", "C", "C", "Si", "Si", "Si", "Si", "C", "C", "C", "C", "Si", "Si", "Si", "Si", "C", "C", "C", "C", "Si", "Si", "Si", "Si", "C", "C", "C", "C", "Si", "Si", "Si", "Si", "C", "C", "C", "C", "Si", "Si", "Si", "Si", "C", "C", "C", "C", "Si", "Si", "Si", "Si", "C", "C", "C", "C", "Si", "Si", "Si", "Si", "C", "C", "C", "C", "Si", "Si", "Si", "Si", "C", "C", "C", "C", "Si", "Si", "Si", "Si", "C", "C", "C", "C", "Si", "Si", "Si", "Si", "C", "C", "C", "C", "Si", "Si", "Si", "Si", "C", "C", "C", "C", "Si", "Si", "Si", "Si", "C", "C", "C", "C"], "cell": [[-9.2314, 0.0, 10.075], [9.2314, 0.0, 10.075], [9.2314, 10.6595, 0.0]], "positions": [[-4.62, 2.01, 21.14], [-6.14, 0.01, 15.14], [-6.14, 1.78, 12.6], [-4.62, 0.91, 17.75], [-6.15, 0.01, 11.97], [-6.14, 0.0, 17.05], [-6.15, 1.78, 14.51], [-4.62, 0.73, 19.68], [-1.62, 2.68, 20.17], [-3.09, 0.01, 15.15], [-3.09, 1.78, 12.6], [-1.56, 0.89, 17.66], [-3.08, 0.01, 11.97], [-3.1, 0.0, 17.05], [-3.09, 1.78, 14.51], [-1.57, 0.88, 19.55], [-3.06, 5.44, 20.13], [-4.62, 2.66, 15.14], [-4.62, 4.44, 12.6], [-3.11, 3.59, 17.67], [-4.62, 2.67, 11.96], [-4.62, 2.67, 17.05], [-4.61, 4.44, 14.5], [-3.2, 3.67, 19.58], [1.62, 2.68, 10.09], [0.02, 0.0, 5.05], [0.04, 1.78, 2.53], [1.56, 0.89, 7.58], [0.01, -0.01, 1.9], [0.02, 0.01, 6.94], [0.02, 1.78, 4.43], [1.57, 0.88, 9.48], [1.52, 2.67, 20.15], [-0.02, 0.0, 15.13], [-0.04, 1.78, 12.6], [1.53, 0.89, 17.63], [-0.01, 0.0, 11.98], [-0.02, 0.01, 17.01], [-0.02, 1.78, 14.5], [1.52, 0.89, 19.53], [-0.01, 5.33, 20.14], [-1.56, 2.67, 15.14], [-1.54, 4.44, 12.59], [-0.01, 3.56, 17.63], [-1.56, 2.66, 11.96], [-1.57, 2.68, 17.04], [-1.54, 4.44, 14.49], [-0.05, 3.55, 19.52], [-1.53, 8.03, 20.15], [-3.08, 5.33, 15.12], [-3.07, 7.09, 12.59], [-1.53, 6.23, 17.63], [-3.08, 5.32, 11.96], [-3.08, 5.35, 17.0], [-3.07, 7.11, 14.49], [-1.51, 6.27, 19.51], [4.62, 2.67, 20.14], [3.07, -0.01, 15.1], [2.94, 1.67, 12.56], [4.62, 0.89, 17.61], [3.02, -0.13, 11.99], [3.07, 0.01, 16.99], [3.07, 1.76, 14.45], [4.62, 0.9, 19.52], [3.08, 5.31, 20.14], [1.53, 2.66, 15.1], [1.53, 4.44, 12.58], [3.08, 3.54, 17.61], [1.48, 2.67, 11.97], [1.53, 2.66, 16.99], [1.53, 4.43, 14.47], [3.07, 3.54, 19.51], [1.52, 7.96, 20.15], [0.0, 5.33, 15.11], [0.02, 7.09, 12.59], [1.54, 6.2, 17.61], [0.0, 5.32, 11.96], [0.0, 5.33, 16.99], [0.01, 7.1, 14.49], [1.53, 6.19, 19.51], [0.01, 10.67, 20.16], [-1.53, 7.99, 15.12], [-1.5, 9.71, 12.62], [0.01, 8.89, 17.64], [-1.52, 7.95, 11.96], [-1.53, 8.0, 17.0], [-1.52, 9.76, 14.5], [0.02, 8.9, 19.53], [7.72, 2.67, 20.15], [6.16, -0.01, 15.1], [6.29, 1.67, 12.56], [7.7, 0.89, 17.63], [6.21, -0.13, 11.99], [6.16, 0.01, 16.99], [6.16, 1.76, 14.45], [7.71, 0.89, 19.53], [6.16, 5.31, 20.14], [4.62, 2.65, 15.04], [4.62, 4.56, 12.34], [6.15, 3.54, 17.61], [4.62, 3.53, 10.21], [4.62, 2.66, 16.95], [4.62, 4.4, 14.34], [6.16, 3.54, 19.51], [4.62, 7.95, 20.15], [3.09, 5.31, 15.05], [3.07, 7.14, 12.6], [4.62, 6.2, 17.61], [3.02, 5.4, 11.94], [3.09, 5.31, 16.96], [3.08, 7.11, 14.48], [4.62, 6.18, 19.51], [3.05, 10.55, 20.18], [1.54, 7.99, 15.11], [1.55, 9.78, 12.6], [3.08, 8.87, 17.64], [1.53, 8.02, 11.96], [1.54, 7.99, 17.0], [1.56, 9.77, 14.5], [3.06, 8.81, 19.53], [9.24, 5.33, 20.14], [7.7, 2.66, 15.1], [7.7, 4.44, 12.59], [9.25, 3.55, 17.63], [7.76, 2.66, 11.97], [7.7, 2.66, 16.99], [7.7, 4.43, 14.47], [9.28, 3.55, 19.52], [7.71, 7.96, 20.15], [6.15, 5.31, 15.05], [6.16, 7.14, 12.6], [7.69, 6.2, 17.61], [6.21, 5.4, 11.94], [6.14, 5.31, 16.96], [6.15, 7.11, 14.48], [7.7, 6.19, 19.51], [6.18, 10.55, 20.18], [4.62, 7.99, 15.12], [4.62, 9.79, 12.6], [6.15, 8.87, 17.64], [4.62, 8.02, 11.96], [4.62, 7.99, 17.0], [4.62, 9.78, 14.5], [6.17, 8.81, 19.53], [12.29, 5.44, 20.13], [10.79, 2.67, 15.14], [10.77, 4.44, 12.59], [12.34, 3.59, 17.67], [10.79, 2.66, 11.96], [10.8, 2.68, 17.04], [10.78, 4.44, 14.49], [12.43, 3.68, 19.58], [10.76, 8.03, 20.15], [9.23, 5.32, 15.11], [9.22, 7.09, 12.59], [10.76, 6.23, 17.62], [9.23, 5.32, 11.96], [9.23, 5.33, 16.99], [9.22, 7.1, 14.49], [10.74, 6.27, 19.51], [9.22, 10.67, 20.16], [7.69, 7.99, 15.12], [7.68, 9.78, 12.6], [9.22, 8.89, 17.63], [7.7, 8.02, 11.96], [7.69, 7.99, 17.0], [7.68, 9.77, 14.5], [9.22, 8.9, 19.53], [13.85, 8.05, 20.15], [12.31, 5.33, 15.12], [12.3, 7.09, 12.59], [13.85, 6.25, 17.63], [12.31, 5.32, 11.96], [12.31, 5.35, 17.0], [12.31, 7.11, 14.49], [13.85, 6.3, 19.52], [12.3, 10.68, 20.15], [10.76, 7.99, 15.12], [10.73, 9.71, 12.62], [12.3, 8.9, 17.63], [10.75, 7.95, 11.96], [10.76, 8.0, 17.0], [10.75, 9.76, 14.5], [12.3, 8.91, 19.52], [15.39, 10.68, 20.15], [13.85, 7.99, 15.11], [13.85, 9.71, 12.61], [15.39, 8.9, 17.63], [13.85, 7.96, 11.96], [13.85, 8.02, 17.0], [13.85, 9.76, 14.49], [15.39, 8.91, 19.52]]}}, "notes_on_the_results": {"doubts": ["At 97.2 eV a site of C is filled only by an atom of Si that is 0.59 bonds from it, and could also be called empty, so the threshold for a vacancy may rest on our rule for an empty site."]}, "run_times": ["r²SCAN relaxation of the crystal's own cell in VASP (8 atoms): 116 s on 16 vCPUs (AMD EPYC).", "r²SCAN relaxation in VASP (192 atoms): 622 s on 32 vCPUs (AMD EPYC).", "a leg of a r²SCAN trajectory in VASP, 43 runs (192 atoms): 319 to 3,722 s each on 32 vCPUs (AMD EPYC, Intel Xeon).", "r²SCAN relaxation after a trajectory, in VASP, 2 runs (192 atoms): 369 to 487 s each on 32 vCPUs (AMD EPYC, Intel Xeon).", "single points in VASP (r²SCAN, PBEsol, RPBE), 3 runs (192 atoms): 207 to 808 s each on 32 vCPUs (AMD EPYC, Intel Xeon).", "single point in VASP (r²SCAN), 4 runs (192 atoms): 246 to 807 s each on 32 vCPUs (AMD EPYC).", "single points in VASP (r²SCAN, HSE06), 3 runs (192 atoms): 797 to 1,481 s each on 32 vCPUs (AMD EPYC, Intel Xeon).", "r²SCAN single point in VASP, with Bader's charges by critic2 (192 atoms): 201 s on 32 vCPUs (AMD EPYC)."]}